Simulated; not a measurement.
{"formula": "Cu2CdSiS4", "space_group": "I-42m", "property": "surface energy and band edges", "of": {"face": "(1 0 3)", "terminations": ["Cu, with S at 0.41 Å beneath it as cut", "S, with Si at 0.49 Å beneath it as cut"]}, "method": {"name": "r²SCAN on a slab, with HSE06 for the band edges that are marked so", "program": "dft", "known_error": "In our tests on ten faces, ionisation energies were on average 0.4 eV off in HSE06 and 0.8 in r²SCAN, and up to 1.1 and 1.7 too low (MgO), and seven faces' affinities 0.3 and 0.4 eV off on average, and up to 0.9 and 1.2; the surface energy is untested."}, "notes": ["The cut breaks 7.6 Cu–S (2.30 Å), 1.9 Cd–S (2.55 Å) and 1.9 Si–S (2.15 Å) bonds per nm², for the two new faces together.", "The slab's two sides differ, so its energy and stress are their means, and any pair of numbers is in the order of the terminations.", "The slab is bare and stoichiometric. A learned potential (PET-OMat) chose its cut and starting positions, from which r²SCAN relaxed it, with its middle held. A reconstruction may have been missed.", "The remaining notes are on the crystal's structure and ground state.", "r²SCAN puts Cu's and Ag's filled d levels too high, so such a compound's gap is typically 0.6 to 1.1 eV too narrow, and can close."], "caution": "Some of these results are doubtful; see the notes after them.", "structure": {"cell": {"a": 5.457, "c": 10.252}, "sites": [["Cu", "4d", 0, 0.5, 0.25], ["Cd", "2a", 0, 0, 0], ["Si", "2b", 0, 0, 0.5], ["S", "8i", 0.2186, 0.2186, 0.3705]], "relaxed_in": "r²SCAN", "starting_structure": "a calculated one from the Alexandria database", "slab": {"atoms": 48, "thickness_A": 17.4, "surface_cell": {"a": 5.46, "b": 10.04, "gamma": 105.8}}}, "values": {"mean_surface_energy_J_per_m2": 0.57, "ionisation_energy_eV": [5.29, 5.43], "electron_affinity_eV": [3.89, 4.03], "ionisation_energy_hse06_eV": [6.0, 6.09], "electron_affinity_hse06_eV": [3.69, 3.78], "mean_tensile_surface_stress_averaged_over_directions_N_per_m": 0.2, "outer_atoms_move_out_from_slab_middle_A": [{"Cu": -0.84}, {"S": -0.07}]}, "ground_state": {"method": "r²SCAN", "program": "dft", "energy_above_hull_meV_per_atom": 0, "magnetic_order": "none"}, "notes_on_the_results": {"notes": ["Another cut of this face, which the learned potential puts about as low or lower, wasn't calculated to the end or failed a check."]}, "run_times": {"this_property": ["The learned potential PET-OMat, first guess at the structure, which DFT may not use (8 atoms): 8 s on 4 vCPUs (AMD EPYC).", "The learned potential PET-OMat, screening and relaxations of candidate slabs, 3 runs (at most 128 atoms): from 58 s (1 face) to 4.4 min (13 faces) on 16 vCPUs (AMD EPYC), summing to 7.5 min.", "r²SCAN relaxation in a fixed cell, 6 runs (cell with vacuum): from 14 s (24 atoms, 9 k-points, 5 steps) to 1.9 min (72 atoms, 6 k-points, 7 steps) on 16 vCPUs, summing to 4.1 min.", "r²SCAN single point, 8 runs: from 10 s (8 atoms, 80 k-points) to 35 s (32 atoms, 16 k-points, cell with vacuum) on 4 vCPUs (AMD EPYC), summing to 2.8 min.", "r²SCAN single point, 10 runs: from 13 s (48 atoms, 3 k-points, cell with vacuum) to 4.6 min (96 atoms, 30 k-points, cell with vacuum) on 16 vCPUs (AMD EPYC), summing to 9.7 min.", "r²SCAN single point with band energies, 3 runs (cell with vacuum): from 30 s (32 atoms, 16 k-points, bands at 28 k-points) to 2.6 min (72 atoms, 8 k-points, bands at 22 k-points) on 16 vCPUs (AMD EPYC), summing to 4.0 min.", "r²SCAN single point with band energies, 2 runs (8 atoms, bands at 1 k-point): 7 s (75 k-points) and 8 s (5×5×5 k-mesh) on 4 vCPUs (AMD EPYC).", "HSE06 single point with band energies (8 atoms, 5×5×5 k-mesh, bands at 3 k-points): 23 s on 16 vCPUs (AMD EPYC).", "HSE06 single point, 3 runs (cell with vacuum): from 41 s (24 atoms, 9 k-points) to 1.9 min (48 atoms, 3 k-points) on 16 vCPUs (AMD EPYC), summing to 3.7 min.", "Together these used 8.0 vCPU-hours.", "These runs were for 4 cuts of its faces together."]}}